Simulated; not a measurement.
{"material": "amorphous Pr₀.₉Ti₀.₁O₀.₉₄N₀.₄ on 4H-SiC", "family": "amorphous insulators on GaN and silicon carbide", "design": {"channel": "4H-SiC", "host": "Pr", "guest": "Ti", "share": 0.1, "nitrogen": 0.3}, "what": "one cell of amorphous Pr₀.₉Ti₀.₁O₀.₉₄N₀.₄", "formula": "Pr36Ti4N16O38", "method": "Quenched from the melt with the learned potential PET-MAD, which also gave the vibrations, and relaxed with its cell in r²SCAN (our DFT code). The gap with vibrations is from one snapshot, so its difference from the gap at rest is noisy. A gap is at Γ. It passes over one filled level for every 20 anions, and up to as many empty ones that are spread over fewer than ten atoms. The optical permittivity is from r²SCAN in VASP.", "check_against_measurements": {"summary": "Barriers for holes were compared with 18 photoemission values from three groups, mostly of simple oxides on GaN. A change of insulator within one group's values was 0.63 eV off, against 1.03 eV for predicting no change, but among the metal oxides alone it was hardly better than predicting no change. Barriers for electrons failed the same check (1.6 eV off, no better than no change), and oxynitrides, the interface's own dipole and the other properties are unchecked.", "properties": {"barrier for holes": {"bar": "missed, with an error in a change of 0.63 eV, where 0.5 was allowed and predicting no change gives 1.03", "least_change_taken_as_resolved": "0.65 eV"}}, "failed": {"barrier for electrons": "an error in a change of 1.63 eV, against a bar of 0.50 and 1.60 for predicting no change"}}, "known_limit": "Against 12 measured cases on GaN and SiC, ten of this method's conduction edges were within about 0.8 eV, as often high as low. MgO's was about 3 eV too low, and that of an oxide of Al and Ti 1.5 eV too high. So a change in the barrier for electrons between insulators was no better than predicting none. Where our DFT code holds a lanthanide's 4f shell in the core, it uses pslibrary's PAW files with an added f projector. That projector was set by agreement with VASP, so a repeat in VASP isn't wholly independent.", "caveats": ["The learned potential treated Pr as La. DFT has Pr with its 4f shell in the core, so the edges leave out any 4f levels.", "By our own rule, a cell is partly crystallised if its cations' strongest Bragg peak is over half a perfect crystal's. Glassy ones have 0.15 to 0.4 of it, and some lie between.", "The hybrid's gaps of these glasses can miss those of real films by about 2 eV either way. Silica's is 9.9 eV against a measured 8.9 (Afanas'ev and Stesmans, 2000), and MgO's barriers on GaN are 2.3 eV for holes and 0.1 for electrons, against a measured 1.2 and 2.8 (Supardan and colleagues, 2019)."], "quench_ps": 13.8, "partly_crystallised": false, "density_g_cm3": 5.989, "optical_permittivity_zz": 5.009, "gap_ev": {"r2scan": 2.482, "hse06": 3.165, "dielectric_dependent_pbe0": 3.528, "dielectric_dependent_pbe0_with_vibrations": 3.366}, "cations": {"Pr": {"anions_around": 5.917, "median_bond_angstrom": 2.455}, "Ti": {"anions_around": 4.0, "median_bond_angstrom": 1.86}}, "largest_force_left_ev_angstrom": 0.058, "structure_from_learned_potential": {"lattice_angstrom": [[11.894, 0.0, 0.0], [0.0, 11.894, 0.0], [0.0, 0.0, 11.894]], "sites_fractional": [["N", 0.797, 0.9342, 0.7237], ["Pr", 0.4141, 0.7092, 0.6092], ["Pr", 0.1917, 0.6665, 0.1924], ["O", 0.8165, 0.9854, 0.2005], ["Pr", 0.1779, 0.2055, 0.2403], ["Pr", 0.0974, 0.603, 0.5291], ["N", 0.1562, 0.6016, 0.0051], ["N", 0.418, 0.0009, 0.7059], ["O", 0.5552, 0.8714, 0.2443], ["O", 0.8923, 0.6617, 0.4722], ["Pr", 0.992, 0.948, 0.1196], ["O", 0.8912, 0.9642, 0.4887], ["Pr", 0.6669, 0.7223, 0.8306], ["O", 0.6084, 0.7646, 0.5678], ["Pr", 0.7326, 0.0543, 0.3666], ["Pr", 0.3821, 0.6925, 0.9726], ["Pr", 0.2558, 0.9966, 0.0313], ["N", 0.042, 0.4332, 0.5849], ["Pr", 0.7286, 0.2628, 0.8862], ["N", 0.6126, 0.918, 0.8601], ["Pr", 0.6137, 0.2898, 0.5981], ["Pr", 0.1854, 0.4946, 0.8006], ["O", 0.6789, 0.111, 0.5548], ["O", 0.2324, 0.3581, 0.1036], ["O", 0.5337, 0.5201, 0.6035], ["Ti", 0.456, 0.9462, 0.854], ["O", 0.2553, 0.8539, 0.568], ["O", 0.3255, 0.8591, 0.8907], ["Pr", 0.8928, 0.793, 0.6226], ["N", 0.7011, 0.5778, 0.2843], ["Pr", 0.1859, 0.2588, 0.568], ["N", 0.2685, 0.0827, 0.4826], ["N", 0.4269, 0.0644, 0.9475], ["O", 0.4915, 0.3669, 0.1097], ["N", 0.3552, 0.1009, 0.199], ["O", 0.0695, 0.1339, 0.0619], ["O", 0.0243, 0.7672, 0.1678], ["O", 0.7802, 0.6374, 0.6834], ["Pr", 0.8895, 0.47, 0.7249], ["Pr", 0.7168, 0.5292, 0.0603], ["Pr", 0.9522, 0.3511, 0.3984], ["Pr", 0.3689, 0.9333, 0.2917], ["N", 0.7614, 0.3374, 0.0736], ["O", 0.0147, 0.4062, 0.8757], ["O", 0.6931, 0.0891, 0.0105], ["Pr", 0.6564, 0.3573, 0.2711], ["O", 0.5887, 0.7047, 0.0418], ["Pr", 0.8645, 0.1917, 0.1412], ["Pr", 0.162, 0.9071, 0.762], ["O", 0.0903, 0.8885, 0.9498], ["O", 0.3627, 0.4792, 0.924], ["O", 0.2105, 0.077, 0.857], ["O", 0.8321, 0.8655, 0.9713], ["O", 0.3943, 0.2752, 0.6006], ["O", 0.0547, 0.1941, 0.4301], ["Pr", 0.0037, 0.7169, 0.9419], ["Pr", 0.6862, 0.6031, 0.5085], ["O", 0.0096, 0.3179, 0.2166], ["N", 0.4822, 0.6782, 0.7984], ["O", 0.5873, 0.1537, 0.2713], ["Pr", 0.0374, 0.4424, 0.068], ["O", 0.0641, 0.5665, 0.3206], ["O", 0.0696, 0.0677, 0.6607], ["O", 0.3183, 0.8136, 0.144], ["Ti", 0.3486, 0.9807, 0.5611], ["Pr", 0.514, 0.4782, 0.7907], ["Pr", 0.4328, 0.1855, 0.3972], ["N", 0.8066, 0.2359, 0.3315], ["Ti", 0.7828, 0.982, 0.8715], ["O", 0.3746, 0.5705, 0.1505], ["N", 0.5425, 0.3567, 0.4232], ["O", 0.4742, 0.9733, 0.4705], ["Pr", 0.5269, 0.6782, 0.248], ["N", 0.8688, 0.1167, 0.8536], ["Pr", 0.3702, 0.1902, 0.7869], ["N", 0.046, 0.7133, 0.7299], ["Pr", 0.6613, 0.9068, 0.0841], ["O", 0.5507, 0.2781, 0.802], ["O", 0.2752, 0.3148, 0.3856], ["O", 0.6903, 0.5035, 0.8687], ["O", 0.8985, 0.5856, 0.0758], ["Pr", 0.8959, 0.6615, 0.277], ["Pr", 0.612, 0.9487, 0.6349], ["Pr", 0.0831, 0.999, 0.4511], ["Pr", 0.0607, 0.192, 0.8695], ["N", 0.7931, 0.31, 0.6826], ["Pr", 0.3851, 0.4606, 0.4687], ["O", 0.2768, 0.5587, 0.626], ["O", 0.207, 0.3051, 0.7698], ["O", 0.4134, 0.6515, 0.4081], ["Ti", 0.3593, 0.4362, 0.0754], ["Pr", 0.5156, 0.1687, 0.0904], ["O", 0.1309, 0.9935, 0.2618], ["Pr", 0.8743, 0.113, 0.6442]]}, "structure_after_r2scan": {"lattice_angstrom": [[12.05, 0.079, -0.355], [0.079, 12.229, -0.003], [-0.355, -0.003, 11.482]], "sites_fractional": [["N", 0.7915, 0.9141, 0.7234], ["Pr", 0.3892, 0.7188, 0.5725], ["Pr", 0.1927, 0.6602, 0.1898], ["O", 0.8286, 0.0145, 0.2036], ["Pr", 0.1742, 0.2007, 0.242], ["Pr", 0.0797, 0.6132, 0.518], ["N", 0.1483, 0.597, 0.0012], ["N", 0.4296, 0.0001, 0.7272], ["O", 0.6024, 0.8326, 0.2151], ["O", 0.8735, 0.6919, 0.4492], ["Pr", 0.9933, 0.9515, 0.1291], ["O", 0.8982, 0.9925, 0.5038], ["Pr", 0.6324, 0.6993, 0.7955], ["O", 0.5877, 0.7667, 0.5978], ["Pr", 0.7543, 0.081, 0.3768], ["Pr", 0.3659, 0.6765, 0.9448], ["Pr", 0.2663, 0.9804, 0.0523], ["N", 0.0349, 0.4542, 0.5948], ["Pr", 0.7054, 0.2517, 0.9016], ["N", 0.6153, 0.8978, 0.875], ["Pr", 0.623, 0.2927, 0.591], ["Pr", 0.163, 0.4937, 0.813], ["O", 0.6678, 0.1068, 0.5584], ["O", 0.3069, 0.3048, 0.0923], ["O", 0.5809, 0.4884, 0.572], ["Ti", 0.4636, 0.94, 0.8788], ["O", 0.2325, 0.8805, 0.5784], ["O", 0.3321, 0.8588, 0.8973], ["Pr", 0.8939, 0.7921, 0.6213], ["N", 0.7025, 0.5587, 0.2607], ["Pr", 0.2045, 0.3231, 0.5606], ["N", 0.2814, 0.1246, 0.5725], ["N", 0.4601, 0.0368, 0.0001], ["O", 0.5267, 0.3839, 0.0747], ["N", 0.3413, 0.0816, 0.2347], ["O", 0.0672, 0.1309, 0.063], ["O", 0.032, 0.7682, 0.1712], ["O", 0.7854, 0.6394, 0.6755], ["Pr", 0.8687, 0.4578, 0.7359], ["Pr", 0.7096, 0.5215, 0.0283], ["Pr", 0.9601, 0.3677, 0.3913], ["Pr", 0.4446, 0.9151, 0.287], ["N", 0.8203, 0.3631, 0.0337], ["O", 0.0199, 0.3995, 0.8746], ["O", 0.6707, 0.1806, 0.0979], ["Pr", 0.6669, 0.358, 0.2483], ["O", 0.5502, 0.6527, 0.0018], ["Pr", 0.8785, 0.2018, 0.1365], ["Pr", 0.1593, 0.9087, 0.7767], ["O", 0.1001, 0.8913, 0.9659], ["O", 0.351, 0.4742, 0.9098], ["O", 0.2343, 0.0831, 0.8797], ["O", 0.8465, 0.8559, 0.9962], ["O", 0.4028, 0.3451, 0.6034], ["O", 0.0771, 0.2236, 0.4406], ["Pr", 0.0002, 0.7293, 0.9436], ["Pr", 0.6754, 0.6272, 0.4901], ["O", 0.0217, 0.3249, 0.2099], ["N", 0.4396, 0.6549, 0.757], ["O", 0.5761, 0.056, 0.2736], ["Pr", 0.9984, 0.4547, 0.0665], ["O", 0.0331, 0.5592, 0.307], ["O", 0.0464, 0.0649, 0.7121], ["O", 0.3293, 0.7974, 0.1571], ["Ti", 0.3397, 0.9885, 0.5886], ["Pr", 0.4846, 0.4618, 0.7565], ["Pr", 0.4231, 0.1671, 0.4134], ["N", 0.8163, 0.254, 0.331], ["Ti", 0.7756, 0.9398, 0.8781], ["O", 0.3672, 0.541, 0.1675], ["N", 0.544, 0.3097, 0.3798], ["O", 0.4481, 0.962, 0.4843], ["Pr", 0.5351, 0.6592, 0.2081], ["N", 0.8139, 0.087, 0.8954], ["Pr", 0.366, 0.1856, 0.775], ["N", 0.0559, 0.7317, 0.7323], ["Pr", 0.6629, 0.9738, 0.1002], ["O", 0.5422, 0.2676, 0.7846], ["O", 0.29, 0.3108, 0.377], ["O", 0.6672, 0.5011, 0.8308], ["O", 0.8786, 0.6058, 0.0438], ["Pr", 0.8813, 0.6725, 0.2521], ["Pr", 0.603, 0.9497, 0.6432], ["Pr", 0.0816, 0.0399, 0.4838], ["Pr", 0.0811, 0.1918, 0.8687], ["N", 0.7949, 0.2909, 0.7029], ["Pr", 0.4188, 0.4565, 0.4259], ["O", 0.2697, 0.5682, 0.5241], ["O", 0.2107, 0.3061, 0.7697], ["O", 0.4791, 0.6515, 0.4039], ["Ti", 0.3805, 0.4267, 0.0635], ["Pr", 0.4768, 0.1834, 0.1298], ["O", 0.0963, 0.0253, 0.2888], ["Pr", 0.8545, 0.1, 0.6796]]}, "run_times": ["r²SCAN and HSE06 on the channel's crystal in our DFT code (8 atoms): 8 s on 16 vCPUs (Intel Xeon).", "melt, quench and vibrations of the glass with PET-MAD, 6 runs (94 atoms): 745 to 2,291 s each on 4 vCPUs (AMD EPYC, Intel Xeon).", "r²SCAN relaxation of the glass in our DFT code, 6 runs (94 atoms): 591 to 1,099 s each on 16 vCPUs (Intel Xeon).", "levels of the glass in our DFT code, once with HSE06 and twice with dielectric-dependent PBE0, 6 runs (94 atoms): 451 to 552 s each on 16 vCPUs (Intel Xeon).", "melt and quench of the insulator on the channel with PET-MAD, 10 runs (270 atoms): 620 to 3,597 s each on 16 vCPUs (AMD EPYC, Intel Xeon).", "r²SCAN relaxation of the stack in our DFT code, 10 runs (366 atoms): 353 to 1,117 s each on 16 vCPUs (AMD EPYC, Intel Xeon)."]}